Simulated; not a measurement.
{"formula": "SrMg2Bi2", "space_group": "P-3m1", "property": "point defect", "of": {"defect": "Sr vacancy"}, "method": {"name": "r²SCAN+rVV10 supercell at one k-point, searched from several starting structures in PBEsol, corrected for its size, and set against HSE06's band edges", "program": "VASP 6.6.1, with our DFT code for the band edges and the permittivity, and pydefect 0.10.1 for the correction"}, "notes": ["Charges from +2 to −2 were calculated, in a supercell of 50 atoms whose images lie 11.5 Å apart. There, at one mean-value k-point, away from Γ, VASP relaxed eleven defect structures with PBEsol, and then, with r²SCAN+rVV10, the best at each charge that the defect held. A relaxation stops, often at its first step in the second functional, once it is predicted to gain under 4 meV more in the first or 8 meV in the second, and that gain is counted. One that runs out of steps may have up to 50 meV left. The size correction (after Kumagai and Oba) uses a static permittivity of 15.0 to 16.3 by axis.", "At a charge of 0 or above, the vacancy's holes can bond the anions around it in many ways. So further starting structures brought those anions together, or moved one towards the empty site. The most promising new structures, if any, were also relaxed in r²SCAN+rVV10, and count where it finds them clearly lower. A still lower one isn't ruled out.", "The remaining notes are on the crystal's structure and ground state.", "The ground state's two gaps alone don't show whether spin–orbit coupling has inverted the bands.", "Without spin–orbit coupling, the gap in r²SCAN+rVV10 of a compound of Pb, Bi or Po can be far wider than the real one, as it is in PbTe and Bi₂Te₃.", "With spin–orbit coupling a gap in r²SCAN+rVV10 is usually too narrow, unless the bands are inverted, so it needn't be nearer the real one than the gap without."], "caution": "Some of these results are doubtful; see the notes after them.", "values": {"host_band_gap_eV": 1.13, "stable_charges": [0, -1, -2], "transition_levels": [{"charges": "0/-1", "above_valence_band_eV": 0.02, "below_conduction_band_eV": 1.1, "kind": "shallow acceptor"}, {"charges": "-1/-2", "above_valence_band_eV": 0.08, "below_conduction_band_eV": 1.04, "kind": "shallow acceptor"}], "formation_energy_with_fermi_level_at_valence_band_top_eV": {"0": 1.67, "-1": 1.69, "-2": 1.78}, "formation_energy_with_fermi_level_in_mid_gap_eV": 0.65, "growth_for_these_energies": {"favours_the_defect": "most", "chemical_potentials_from_elements_at_0_K_eV": {"Sr": -2.73}, "in_equilibrium_with": ["elemental Bi", "solid Mg₃Bi₂ from the Materials Project"]}, "opposite_growth": {"chemical_potentials_from_elements_at_0_K_eV": {"Sr": -1.07}, "in_equilibrium_with": ["elemental Mg", "solid Sr₂MgBi₂ from OQMD"], "adds_to_formation_energy_eV": 1.66}}, "structure": {"cell": {"a": 4.798, "c": 7.936}, "sites": [["Sr", "1a", 0, 0, 0], ["Mg", "2d", "1/3", "2/3", 0.3742], ["Bi", "2d", "1/3", "2/3", 0.7467]], "relaxed_in": "r²SCAN+rVV10", "starting_structure": "a calculated one from the Materials Project"}, "ground_state": {"method": "r²SCAN+rVV10", "program": "our DFT code", "energy_above_hull_meV_per_atom": 0, "magnetic_order": "none"}, "notes_on_the_results": {"notes": ["Aligned by the mean electrostatic potential, HSE06's valence-band top lies 0.15 eV below r²SCAN+rVV10's, and its conduction-band bottom 0.12 eV below r²SCAN+rVV10's, whose gap is 1.10 eV with the supercell's settings. These values leave out spin–orbit coupling, which narrows the ground state's gap by 0.57 eV. Unless it is said below, a deep level stays put while those edges move, so its depth changes by that edge's shift.", "The level (0/−1) is shallow: no deeper state of its hole was found by a search that began in PBEsol, and a hydrogen-like model with a calculated band mass of 0.37 free-electron masses binds it by roughly 0.021 eV. The level (−1/−2) is shallow: no deeper state of its hole was found by a search that began in PBEsol, and a hydrogen-like model with a calculated band mass of 0.37 free-electron masses binds it by roughly 0.083 eV.", "At a charge of −2, its 6 nearest Bi (at first 3.42 Å away) move about 0.05 Å inwards, and its 6 nearest Mg (at first 4.06 Å away) move about 0.05 Å inwards.", "With the Fermi level at the valence-band top, the formation energy is 2.57 eV at a charge of +2 and 2.76 eV at +1. By these runs those charges are never stable, and in a larger cell the defect may not keep them.", "With the Fermi level less than 0.24 eV below the conduction-band bottom its energy is below zero, so it would form until it had pushed the Fermi level back."], "on_the_method": {"known_error": "This sort of defect wasn't checked systematically, but donors' levels deeper than 0.1 eV were 0.4 eV from measured ones on average, and anion vacancies' 0.6 eV; formation energies were 0.5 eV off for Schottky and Frenkel pairs, nearly all in halides, and a like calculation of neutral oxygen vacancies was 0.8 eV off."}}, "run_times": {"this_property": ["Our DFT code, r²SCAN single point, 2 runs (5 atoms): 4 s (75 k-points) and 8 s (288 k-points) on 4 vCPUs (AMD EPYC).", "Our DFT code, r²SCAN single point with band energies, 2 runs (5 atoms, 75 k-points): 6 s (bands at 19 k-points) and 8 s (bands at 68 k-points) on 4 vCPUs (AMD EPYC).", "Our DFT code, HSE06 single point with band energies (5 atoms, 144 k-points, bands at 1 k-point): 36 s on 16 vCPUs (AMD EPYC).", "Our DFT code, r²SCAN single point with band energies (5 atoms, 144 k-points, bands at 4 k-points): 7 s on 4 vCPUs (AMD EPYC).", "Our DFT code, r²SCAN DFPT Γ-point phonons, permittivity and Born charges with their ground state (5 atoms, 196 k-points, 847-point k-mesh for the density and further k-points of its own for the field's response): 48 s on 16 vCPUs (AMD EPYC).", "pydefect, finite-size charge corrections, 8 runs: 2 to 3 s each on 4 vCPUs (AMD EPYC), summing to 17 s.", "Its runs, timed or not, include those on the perfect crystal, and any on an element, but not those behind its hull of competing phases."]}}